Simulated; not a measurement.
{"formula": "La3Ga2Al9", "space_group": "Immm", "property": "relaxed structure and formation energy", "method": {"name": "r²SCAN", "program": "dft", "known_error": "On alloys and other crystals with few anions or none in our tests, it missed measured formation enthalpies by 0.05 eV per atom and volumes by 1.5% on average. Its competing phases and elements may have used any of our builds. Put on one zero, their energies agreed within 0.13 meV per atom in nine of ten, but about one magnetic run in fifty ended in another state."}, "notes": ["A learned potential took the relaxation's first steps, and DFT finished it. No distortion of lower symmetry was looked for, except any that an order of spins or orbitals brings, so the crystal may be unstable against one.", "The hull is built from a list of measured and predicted phases of these elements, in the same method. Most of those were relaxed by a learned potential and then loosely by DFT, which in a few left the potential's cell as it was.", "The states at the Fermi level are averaged over about 0.1 eV.", "A label such as La1 counts that element's sites, in the structure's order.", "The formation energy is relative to double hcp La, α-Ga and fcc Al.", "Our list of phases has no other structure of this formula, so none was compared."], "structure": {"cell": {"a": 4.481, "b": 10.078, "c": 13.006}, "sites": [["La", "2a", 0, 0, 0], ["La", "4i", 0, 0, 0.3176], ["Ga", "4h", 0, 0.2162, 0.5], ["Al", "2d", 0.5, 0, 0.5], ["Al", "8l", 0, 0.2722, 0.1396], ["Al", "8l", 0, 0.3677, 0.3364]], "relaxed_in": "r²SCAN", "before_relaxation": {"source": "a calculated one from the Alexandria database", "space_group": "Immm", "cell": {"a": 4.444, "b": 10.169, "c": 13.11}, "sites": [["La", "2a", 0, 0, 0], ["La", "4i", 0, 0, 0.3182], ["Ga", "4h", 0, 0.2175, 0.5], ["Al", "2d", 0.5, 0, 0.5], ["Al", "8l", 0, 0.2728, 0.1406], ["Al", "8l", 0, 0.3691, 0.3359]]}}, "values": {"formation_energy_eV_per_atom": -0.424, "energy_above_hull_meV_per_atom": 48, "cohesive_energy_eV_per_atom": 3.98, "band_gap_eV": 0.0, "states_at_fermi_level_per_eV_per_atom": 0.27, "unenhanced_sommerfeld_coefficient_mJ_per_K2_per_mol_of_atoms": 0.63, "density_g_per_cm3": 4.52, "volume_Å3_per_atom": 20.98, "magnetic_order": "none", "dimensions_of_bonding": 3, "is_polar": false, "nearest_neighbours_Å": {"Ga–Al": 2.62, "Al–Al": 2.67, "La–Ga": 3.22, "La–Al": 3.26}, "neighbours": {"La1": "12 Al (4 at 3.29 and 8 at 3.37 Å) and 4 Ga at 3.63 Å", "La2": "2 Ga at 3.22 Å and 12 Al (6 at 3.26, 4 at 3.29 and 2 at 3.59 Å)", "Ga": "8 Al (2 at 2.62, 4 at 2.89 and 2 at 3.13 Å) and 4 La (2 at 3.22 and 2 at 3.63 Å)", "Al1": "4 Al at 2.93 Å, 4 Ga at 3.13 Å and 4 La at 3.26 Å [cuboctahedron]", "Al2": "4 Al (2 at 2.67, 1 at 2.73 and 1 at 2.93 Å), 2 Ga at 2.89 Å and 4 La (2 at 3.26, 1 at 3.29 and 1 at 3.59 Å)", "Al3": "1 Ga at 2.62 Å, 4 Al (3 at 2.67 and 1 at 2.73 Å) and 4 La (2 at 3.29 and 2 at 3.37 Å)"}, "lowest_mixture_of_other_formulas": [{"formula": "LaGaAl3", "space_group": "I4mm", "share_of_atoms": 0.714, "formation_energy_eV_per_atom": -0.469, "structure_is_from": "Alexandria"}, {"formula": "LaAl3", "space_group": "P6_3/mmc", "share_of_atoms": 0.286, "formation_energy_eV_per_atom": -0.481, "structure_is_from": "the Materials Project"}], "energy_above_that_mixture_meV_per_atom": 48}, "notes_on_the_results": {"notes": ["The relaxed crystal is itself among the listed phases, one from Alexandria.", "No lower state came from starting with parallel or opposed spins.", "Its electrons could fill whole bands, but these overlap the next by at least 0.84 eV."]}, "run_times": {"relaxation_and_ground_state": ["The learned potential PET-MAD, first guess at the structure, which DFT may not use (14 atoms): 16 s on 4 vCPUs (Intel Xeon).", "r²SCAN single point, 10 runs: from 7 s (14 atoms, 192 k-points, light settings) to 32 s (14 atoms, 135 k-points, spin-polarised, light settings) on 4 vCPUs, summing to 3.1 min.", "r²SCAN single point, 3 runs (spin-polarised, light settings): from 10 s (28 atoms, 72 k-points) to 19 s (28 atoms, 96 k-points) on 16 vCPUs (AMD EPYC), summing to 41 s.", "r²SCAN relaxation (14 atoms, 135 k-points, 5 steps): 27 s on 4 vCPUs (AMD EPYC).", "r²SCAN relaxation (14 atoms, 288 k-points, 4 steps): 9 s on 16 vCPUs (AMD EPYC).", "r²SCAN single point with band energies (14 atoms, 160 k-points, bands at 148 k-points): 28 s on 4 vCPUs (Intel Xeon 6975P-C).", "Together these used 31 vCPU-minutes."]}}